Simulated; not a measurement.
{"formula": "Ti12In3Ga", "space_group": "P4/mmm", "property": "magnetic ordering temperature, exchange couplings and magnons", "method": {"name": "r²SCAN linear response, with a classical Monte Carlo", "program": "The DFT code and UppASD 6.0.2"}, "notes": ["The spins are turned slightly, with all the electrons free to relax, and the energy is mapped on E = −Σ J e·e over pairs of unit vectors, so a positive J favours parallel spins.", "The model leaves out anisotropy, which can hold a collinear order against a small gain.", "The Curie–Weiss temperature is much rougher than an ordering temperature, and can have the wrong sign where couplings compete.", "A coupling's neighbours are the number of such pairs that an atom of its first site has, on average.", "An element's sites are numbered as they come in the structure.", "The remaining notes are on the crystal's structure and ground state.", "r²SCAN can give a metal moments that are too large, or that the real one lacks, and can choose the wrong order."], "caution": "Some of these results are doubtful; see the notes after them.", "values": {"curie_temperature_K": null, "mean_field_temperature_K": null, "curie_weiss_temperature_K": 594, "model_keeps_the_order": false, "magnon_bandwidth_meV": null, "mean_spins_with_what_they_induce_μB": {"Ti1": 1.51, "Ti2": 1.52, "Ti3": 1.52, "Ti4": 1.54, "Ti5": 1.46}, "chief_couplings": [{"pair": "Ti2–Ti5", "distance_Å": 2.86, "neighbours": 8, "J_meV": 16.5}, {"pair": "Ti4–Ti4", "distance_Å": 2.96, "neighbours": 4, "J_meV": 20.9}, {"pair": "Ti5–Ti5", "distance_Å": 2.96, "neighbours": 4, "J_meV": 16.4}, {"pair": "Ti3–Ti5", "distance_Å": 2.97, "neighbours": 4, "J_meV": 19.7}, {"pair": "Ti1–Ti4", "distance_Å": 2.99, "neighbours": 8, "J_meV": 18.3}, {"pair": "Ti3–Ti4", "distance_Å": 3.0, "neighbours": 4, "J_meV": 18.0}]}, "structure": {"cell": {"a": 4.18, "c": 16.681}, "sites": [["Ti", "1a", 0, 0, 0], ["Ti", "1b", 0, 0, 0.5], ["Ti", "2g", 0, 0, 0.2568], ["Ti", "4i", 0, 0.5, 0.1279], ["Ti", "4i", 0, 0.5, 0.3829], ["In", "1c", 0.5, 0.5, 0], ["In", "2h", 0.5, 0.5, 0.2551], ["Ga", "1d", 0.5, 0.5, 0.5]], "relaxed_in": "r²SCAN", "starting_structure": "a calculated one from the Alexandria database"}, "ground_state": {"method": "r²SCAN", "program": "dft", "energy_above_hull_meV_per_atom": 12, "magnetic_order": "ferromagnetic"}, "notes_on_the_results": {"notes": ["In this calculation it is a metal. The moments on In1 (0.16 μB), In2 (0.17 μB) and Ga (0.12 μB) count as induced, and not as spins. Induced moments are by Hirshfeld's partitioning.", "All of one atom's couplings add up to: Ti1 +160, Ti2 +114, Ti3 +163, Ti4 +167, Ti5 +143 meV. The model fades them out between 12 and 24 Å, and each sum is of the faded ones, though the chief couplings are given whole.", "Cooled in UppASD, the model ends in a spiral or canted state, 2.5 meV per spin below this order. That gain is 3.2% of the cooled state's energy. In that state the Ti2–Ti5 pairs at 2.86 Å that are parallel in this order have a mean cosine of +0.04, and the Ti5–Ti5 pairs at 5.72 Å that are parallel in this order have a mean cosine of −1.00.", "In a classical Monte Carlo (UppASD) the cooled state orders at 458 K, against 652 K in mean field. Since that state isn't the collinear order that was calculated, neither of its temperatures is given as a value. Couplings from small turns may not hold so far from the calculated order, so they suggest only that turning some spins would lower it.", "The response is on a k-mesh of 288 points, with a smearing of 0.1 eV.", "A metal's distant couplings converge slowly. In our test on 142 metals of up to 16 atoms, by the force theorem, a k-mesh 1.5 times as fine, with the couplings faded out by 36 Å, changed the mean-field temperature by a median 1%. It changed those stiffnesses and magnon speeds that we would give as values by a median 3%, and one in ten by over 14%, and it reversed the order's stability against small turns in 9 of the metals."]}, "run_times": {"this_property": ["r²SCAN single point (16 atoms, 50 k-points, spin-polarised, light settings): 12 s on 4 vCPUs (AMD EPYC).", "r²SCAN single point with exchange couplings (16 atoms, 288 k-points, spin-polarised): 36 min on 16 vCPUs (Intel Xeon).", "UppASD, classical Heisenberg Monte Carlo temperature scan with the model's ground state (12 spins and 14,108 couplings per cell, supercells of some thousands of spins): 25 min on 4 vCPUs (AMD EPYC).", "Together these used 11 vCPU-hours."]}}